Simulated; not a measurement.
{"formula": "ScCo2Si2", "space_group": "I4/mmm", "property": "surface energy and work function", "of": {"face": "(1 0 3)", "termination": "Co, with Si at 0.30 Å beneath it as cut"}, "method": {"name": "r²SCAN on a slab", "program": "dft", "known_error": "In our r²SCAN tests, work functions were 0.2 eV too low on average and up to 0.7 (37 faces of 16 crystals), and five elements' mean surface energies within 21% of measurement; compounds' are untested."}, "notes": ["The slab has no spin, so any moment that Co would take up at the face is left out.", "The surface stress is rough: in our test on one face of a metal, it went from 0.8 to 1.9 N/m with the mesh and the thickness.", "The slab is bare and stoichiometric. A learned potential (PET-OMat) chose its cut and starting positions, from which r²SCAN relaxed it. A reconstruction may have been missed, and no other thickness was tried."], "values": {"surface_energy_J_per_m2": 2.06, "work_function_eV": 4.46, "tensile_surface_stress_averaged_over_directions_N_per_m": 0.5, "outer_atoms_move_out_from_slab_middle_A": {"Co": -0.19}}, "structure": {"cell": {"a": 3.747, "c": 9.54}, "sites": [["Sc", "2a", 0, 0, 0], ["Co", "4d", 0, 0.5, 0.25], ["Si", "4e", 0, 0, 0.3752]], "relaxed_in": "r²SCAN", "starting_structure": "a calculated one from the Materials Project", "slab": {"atoms": 30, "thickness_A": 14.5, "surface_cell": {"a": 3.75, "b": 7.61, "gamma": 104.3}}}, "ground_state": {"method": "r²SCAN", "program": "dft", "energy_above_hull_meV_per_atom": 0, "magnetic_order": "none"}, "notes_on_the_results": {"notes": ["The cut breaks 21.7 Sc–Co (3.03 Å), 14.5 Sc–Si (2.90 Å), 7.2 Co–Co (2.65 Å), 7.2 Co–Si (2.22 Å) and 3.6 Si–Si (2.38 Å) bonds per nm², for the two new faces together."]}, "run_times": {"this_property": ["The learned potential PET-OMat, first guess at the structure, which DFT may not use (5 atoms): 9 s on 4 vCPUs (AMD EPYC).", "The learned potential PET-OMat, screening and relaxations of candidate slabs, 3 runs (at most 112 atoms): from 33 s (1 face) to 95 s (13 faces) on 16 vCPUs, summing to 2.9 min.", "r²SCAN relaxation in a fixed cell, 3 runs (cell with vacuum): from 8 s (15 atoms, 100 k-points, 4 steps) to 62 s (40 atoms, 40 k-points, 6 steps) on 16 vCPUs (AMD EPYC), summing to 1.9 min.", "r²SCAN relaxation in a fixed cell, 2 runs (30 atoms, 50 k-points, cell with vacuum): 4 s (4 steps) and 4 s (5 steps) on one H100 GPU.", "r²SCAN single point, 7 runs: from 35 s (5 atoms, 3,150 k-points) to 2.8 min (30 atoms, 120 k-points, cell with vacuum) on 4 vCPUs, summing to 8.2 min.", "r²SCAN single point, 3 runs: from 22 s (10 atoms, 1,710 k-points) to 62 s (40 atoms, 90 k-points, cell with vacuum) on 16 vCPUs (AMD EPYC), summing to 2.3 min.", "Together these used 2.5 vCPU-hours and 8 s of an H100.", "These runs were for 5 cuts of its faces together."]}}